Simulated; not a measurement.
{"material": "amorphous Ge₄₄Se₅₆", "family": "infrared chalcogenide glasses", "design": {"base": "Se", "second": "Ge", "second_percent": 44, "third": null, "third_percent": 0, "fourth": null, "fourth_percent": 0}, "nominal_atomic_percent": {"Ge": 44.0, "Se": 56.0}, "method": "One cell of this glass, which learned potentials quenched from the melt and DFT then relaxed. One cell's values scatter about the glass's. The melts were cooled under a load, which was chosen to bring six trial glasses near their measured densities. So fast a quench leaves more disorder than a real glass has, and the composition may really crystallise or unmix. VASP then calculated the cells in r²SCAN+rVV10 at one k-point, without spin. A cell counts as relaxed if no force is over 0.15 eV/Å. A learned potential proposes how the ions follow a strain or a field, and directions in which it slides are pinned. That can leave one cell's modulus a fifth too high. The moduli are Voigt's averages, an upper bound. Neighbours are counted within 0.4 Å of the sum of their covalent radii but not across four-membered rings, and their means are over the atoms. The mean bond length averages each kind of bond's median. The formation energy is from the elements' crystals and molecules, whose runs had their own cutoff and k-meshes, with no correction. The electrons' responses are plain r²SCAN's. The spectrum is of independent electrons on a finer mesh, with the empty bands raised by HSE06's shift. Tauc's line is fitted where α is 100,000 to 400,000 per cm. The index is at 1550 nm, from that spectrum alone. The index leaves out the defects' absorption, below the Tauc gap or under 0.25 eV in r²SCAN. A nearly gapless cell's index can be a fifth from the others'.", "check_against_measurements": {"summary": "Against measurements on chalcogenide films and glasses, this method's mean error, and its root-mean-square error in a change, were: density 3% low and 4% (32 cases, and 1 with no value); Young's modulus 14% low and 20% (32 cases); index 7% high and 11% (18 cases); dielectric constant κ 4% high and 24% (8 cases, and 2 with no value); Tauc gap 22% low and 29% (27 cases). Over amorphous materials of all sorts, they were 1% high and 2% for 50 bond lengths, and 1% high and 13% for 53 coordination numbers. Between like materials the Tauc gap did no better than predicting no change. There were too few cases to judge dielectric constant κ. No formation energy or thermal conductivity was compared.", "properties": {"density": {"bar": "met", "least_change_taken_as_resolved": "10%"}, "Young's modulus": {"bar": "missed, with an error in a change of 20%, against a bar of 13% and 44% for predicting no change", "least_change_taken_as_resolved": "22%"}, "refractive index": {"bar": "missed, with an error in a change of 11%, against a bar of 3.5% and 22% for predicting no change", "least_change_taken_as_resolved": "13%"}, "mean bond length": {"bar": "missed, with an error in a change of 2.7% among films, against a bar of 2% and 22% for predicting no change", "least_change_taken_as_resolved": "4%"}, "mean coordination number": {"bar": "missed, with an error in a change of 13% (15% among films), against a bar of 10% and 69% for predicting no change", "least_change_taken_as_resolved": "17%"}}, "failed": {"Tauc gap, between like materials": "an error in a change of 29%, against a bar of 9% and 24% for predicting no change"}}, "atoms_in_the_cell": {"Ge": 44, "Se": 56}, "density_g_per_cm3": 4.625, "youngs_modulus_gpa": 27.141, "mean_coordination": 2.88, "mean_bond_length_angstrom": 2.452, "formation_energy_ev_per_atom": -0.158, "static_dielectric_constant": 16.336, "refractive_index": 3.055, "tauc_gap_ev": 1.135, "bulk_modulus_gpa": 19.42, "shear_modulus_gpa": 10.71, "electronic_dielectric_constant": 8.825, "hse06_gap_between_levels_at_gamma_ev": 1.318, "failures": [], "structure_from_the_learned_potential": {"cubic_cell_side_angstrom": 13.928, "positions_angstrom": {"Ge": [[1.495, 1.818, 4.957], [10.419, 12.441, 2.26], [11.279, 6.943, 11.631], [11.736, 10.091, 9.736], [0.625, 5.967, 6.641], [13.879, 4.106, 0.108], [2.275, 1.18, 12.428], [1.633, 4.895, 2.992], [0.997, 7.466, 12.038], [12.771, 9.432, 5.625], [13.366, 13.749, 9.417], [3.087, 0.439, 8.017], [5.845, 13.485, 4.98], [10.838, 13.903, 9.476], [5.231, 12.721, 10.938], [8.695, 3.519, 5.373], [6.874, 8.023, 10.981], [1.369, 3.317, 9.57], [4.865, 1.551, 13.361], [12.349, 12.447, 0.777], [1.45, 12.832, 1.127], [4.413, 5.096, 5.655], [0.037, 12.578, 7.002], [10.478, 8.866, 3.491], [6.755, 4.427, 6.621], [9.989, 5.352, 8.237], [8.323, 6.022, 2.584], [4.538, 10.8, 8.165], [10.493, 4.321, 0.234], [4.994, 13.762, 2.623], [8.36, 11.293, 10.599], [11.42, 12.181, 12.448], [4.894, 1.26, 6.614], [6.428, 10.141, 2.706], [7.936, 12.83, 13.789], [4.107, 9.145, 11.589], [3.344, 5.232, 0.134], [4.042, 9.258, 4.673], [7.008, 5.026, 13.3], [3.589, 8.123, 7.66], [9.249, 1.209, 6.228], [12.755, 6.697, 9.57], [11.265, 12.351, 4.572], [11.98, 5.614, 3.023]], "Se": [[10.1, 10.243, 12.167], [8.393, 7.647, 4.244], [3.895, 2.648, 4.896], [10.043, 11.745, 8.711], [0.919, 7.953, 9.72], [11.805, 4.521, 12.237], [13.551, 11.687, 4.487], [11.356, 7.519, 7.823], [4.721, 7.175, 10.4], [8.179, 6.149, 11.602], [7.927, 9.2, 9.285], [8.192, 3.683, 3.07], [11.507, 0.486, 5.773], [5.424, 7.778, 5.94], [6.836, 0.649, 12.28], [8.178, 13.239, 5.262], [2.251, 3.21, 1.45], [13.865, 1.675, 10.923], [0.292, 4.082, 4.81], [2.619, 12.266, 7.056], [13.37, 4.558, 8.436], [5.001, 3.96, 12.521], [10.258, 0.214, 11.811], [10.247, 6.547, 1.156], [2.716, 13.164, 3.134], [10.313, 10.368, 5.591], [5.794, 12.084, 1.141], [10.602, 4.7, 5.9], [7.579, 6.166, 7.904], [3.538, 6.113, 3.655], [13.626, 0.516, 1.037], [4.041, 9.28, 2.381], [13.302, 11.809, 11.011], [3.723, 0.848, 10.32], [5.767, 11.039, 5.212], [8.487, 3.195, 13.619], [12.929, 8.087, 13.053], [6.066, 12.671, 8.598], [13.533, 10.321, 7.825], [9.367, 10.387, 1.842], [2.941, 5.436, 7.524], [9.075, 0.318, 1.594], [1.603, 5.116, 12.194], [6.434, 6.431, 1.19], [2.589, 8.662, 13.316], [0.134, 10.839, 1.135], [9.225, 1.521, 8.609], [3.137, 10.829, 10.265], [6.193, 9.602, 12.657], [1.164, 1.761, 7.479], [6.082, 2.68, 8.088], [2.058, 9.181, 5.836], [5.556, 1.921, 1.73], [0.21, 6.295, 1.659], [2.59, 12.751, 13.019], [11.745, 3.322, 1.974]]}}, "structure_relaxed_by_dft": {"cubic_cell_side_angstrom": 13.985, "positions_angstrom": {"Ge": [[1.486, 1.751, 5.031], [10.411, 12.507, 2.275], [11.309, 6.911, 11.618], [11.742, 10.17, 9.816], [0.685, 5.919, 6.69], [13.979, 4.072, 0.122], [2.175, 1.279, 12.434], [1.646, 4.876, 3.034], [0.975, 7.476, 12.076], [12.78, 9.431, 5.676], [13.492, 13.728, 9.464], [3.086, 0.371, 8.101], [5.886, 13.519, 4.937], [10.959, 0.009, 9.497], [5.319, 12.857, 11.015], [8.694, 3.556, 5.393], [6.95, 8.085, 11.063], [1.421, 3.304, 9.605], [4.865, 1.561, 13.41], [12.372, 12.608, 0.835], [1.456, 12.934, 1.08], [4.376, 4.931, 5.733], [0.036, 12.656, 6.974], [10.465, 8.821, 3.585], [6.749, 4.407, 6.665], [10.008, 5.388, 8.253], [8.319, 6.067, 2.623], [4.54, 10.862, 8.219], [10.497, 4.355, 0.266], [5.023, 13.802, 2.575], [8.374, 11.405, 10.641], [11.451, 12.309, 12.548], [4.908, 1.136, 6.67], [6.583, 10.222, 2.64], [7.939, 12.878, 13.78], [4.111, 9.189, 11.619], [3.36, 5.298, 0.161], [4.166, 9.305, 4.641], [7.02, 5.057, 13.366], [3.546, 8.296, 7.64], [9.304, 1.259, 6.241], [12.812, 6.649, 9.577], [11.265, 12.363, 4.575], [12.015, 5.635, 3.053]], "Se": [[10.11, 10.37, 12.21], [8.27, 7.722, 4.251], [3.902, 2.594, 4.923], [10.093, 11.848, 8.755], [0.879, 7.932, 9.74], [11.798, 4.506, 12.298], [13.533, 11.676, 4.471], [11.431, 7.512, 7.821], [4.807, 7.257, 10.399], [8.281, 6.244, 11.756], [8.057, 9.244, 9.379], [8.137, 3.731, 3.103], [11.532, 0.466, 5.752], [5.444, 7.853, 6.038], [6.871, 0.687, 12.271], [8.205, 13.299, 5.383], [2.317, 3.24, 1.438], [13.933, 1.663, 10.956], [0.298, 4.032, 4.852], [2.624, 12.26, 7.118], [13.428, 4.506, 8.468], [4.999, 4.008, 12.589], [10.339, 0.283, 11.825], [10.294, 6.593, 1.213], [2.748, 13.186, 3.096], [10.299, 10.365, 5.61], [5.768, 12.153, 1.037], [10.575, 4.821, 5.879], [7.545, 6.121, 8.017], [3.517, 6.104, 3.803], [13.719, 0.608, 1.052], [4.297, 9.174, 2.339], [13.318, 11.845, 11.084], [3.745, 0.922, 10.367], [5.884, 11.084, 5.165], [8.473, 3.216, 13.756], [12.925, 8.084, 13.049], [6.089, 12.745, 8.616], [13.528, 10.406, 7.843], [9.743, 10.314, 1.704], [2.981, 5.377, 7.628], [8.961, 0.271, 1.648], [1.624, 5.138, 12.267], [6.439, 6.457, 1.213], [2.55, 8.728, 13.33], [0.108, 10.968, 1.087], [9.373, 1.601, 8.622], [3.126, 10.848, 10.289], [6.19, 9.627, 12.738], [1.154, 1.708, 7.556], [6.095, 2.613, 8.095], [2.121, 9.337, 5.719], [5.651, 1.903, 1.715], [0.248, 6.276, 1.653], [2.546, 12.888, 13.007], [11.726, 3.34, 2.016]]}}, "run_times": ["melt and quench on a learned NEP in LAMMPS, and an anneal on PET-MAD-S 1.6, 6 runs (100 atoms): 723 to 1,231 s each on 4 vCPUs (AMD EPYC, Intel Xeon).", "r²SCAN+rVV10 relaxation in VASP, 6 runs (100 atoms): 414 to 1,139 s each on 16 vCPUs (AMD EPYC, Intel Xeon).", "r²SCAN response to a field in VASP, 4 runs (100 atoms): 1,394 to 2,604 s each on 16 vCPUs (AMD EPYC, Intel Xeon).", "r²SCAN+rVV10 force constants in VASP, 4 runs (100 atoms): 352 to 466 s each on 16 vCPUs (Intel Xeon).", "r²SCAN+rVV10 elastic constants in VASP, 6 runs (100 atoms): 584 to 890 s each on 16 vCPUs (AMD EPYC, Intel Xeon).", "HSE06 levels in VASP, 4 runs (100 atoms): 144 to 190 s each on 16 vCPUs (AMD EPYC, Intel Xeon).", "r²SCAN optical spectrum in VASP, 4 runs (100 atoms): 378 to 600 s each on 16 vCPUs (AMD EPYC, Intel Xeon)."]}